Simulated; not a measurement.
{"formula": "La2ScSi2", "space_group": "P4/mbm", "property": "a calculation that gave no result", "of": {"calculation": "the spins' linear response", "settings": {"transition": "Curie", "functional": "r2SCAN"}}, "method": {"name": "the spins' linear response, for the crystal as relaxed in r²SCAN", "program": "dft"}, "caution": "The crystal's structure or ground state is in some doubt; see the notes after the results.", "structure": {"cell": {"a": 7.491, "c": 4.561}, "sites": [["La", "4g", 0.1776, 0.6776, 0], ["Sc", "2b", 0, 0, 0.5], ["Si", "4h", 0.3833, 0.8833, 0.5]], "relaxed_in": "r²SCAN", "starting_structure": "a calculated one from the Materials Project"}, "ground_state": {"method": "r²SCAN", "program": "dft", "energy_above_hull_meV_per_atom": 15, "magnetic_order": "ferromagnetic", "kind_of_order_is_decided_in_this_method": false}, "notes_on_the_results": {"notes": ["The calculation in r²SCAN gave no ordering temperature. In this calculation the moments die, so there is nothing to couple.", "The remaining notes are on the crystal's structure and ground state.", "The magnetic order is undecided, since the lowest states are too close to rank with confidence. DFT often gives a metal weak moments that the real one lacks, so this one's may not be real."]}, "run_times": {"this_calculation": ["r²SCAN single point (10 atoms, 54 k-points, spin-polarised, light settings): 11 s on 4 vCPUs (AMD EPYC)."]}}